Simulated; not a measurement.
{"material": "amorphous Al₄₅Y₂₄Si₁₉Hf₁₂ oxide", "nominal_atomic_percent": {"Al": 16.95, "Hf": 4.52, "O": 62.34, "Si": 7.16, "Y": 9.04}, "how_its_cells_were_made": "The learned potential PET-MAD-S 1.6 cooled 6 melts of about 100 atoms (starting temperature 3500 to 3900 K) at 76 to 86 K/ps, with its pressure corrected to DFT's, to 45% of their starting temperature, and then to 300 K in a few ps. VASP, in r²SCAN+rVV10 without spin, then relaxed each glass's atoms and volume at 0 K. Springs kept the hot anions from pairing. So fast a quench leaves more disorder than a real glass has, and the composition may really crystallise or unmix.", "cells": 6, "density": {"method": "The volume that VASP's r²SCAN+rVV10 gave after the learned potential's quench.", "known_error": "It was 4% from the measured density (root mean square) in 45 oxide glasses and dense films.", "g_per_cm3": 4.41}, "thermal_conductivity": {"method": "Calculated by the harmonic theory of Allen and Feldman, in r²SCAN+rVV10 without spin, by our plane-wave PAW DFT code. That relaxed each cell's atoms again at its volume, to 0.003 eV/Å, and found its force constants by perturbation theory, at 500 eV and Γ. They were interpolated to 4×4×4 wavevectors, with the long-ranged forces of the Born charges. A mode's diffusivity sums its couplings to the others by the heat flux, and we gave that sum's delta function a Gaussian's standard deviation of 1.3 to 1.4 meV, which is four spacings of the lower half of the modes. The modes have Bose–Einstein statistics, and the structure is frozen at every temperature. Anharmonicity, the long free paths of sound waves, any electrons' heat and a film's interfaces are left out.", "known_error": "It usually reads low, and it failed its check on films. For about 55 bulk oxide glasses at room temperature, it gave a median 0.8 of the measured value, and 0.65 to 1.1 for eight in ten. About a quarter of those were measured as diffusivities, which we multiplied by our own heat capacities. For 19 oxide and nitride films the median was 0.8 too, but that range was 0.5 to 1.6, and it predicted the changes between one laboratory's films no better than assuming none. In–Zn and In–Ga–Zn oxides read 0.45 to 0.75, and no oxide of Hf or Zr could be checked. Other temperatures are nearly unchecked, and the cold values can be much lower still, as Si₃N₄'s was at 100 K.", "numerical_tests": "In tests on three to fourteen oxide cells each, other k-points, a higher cutoff or HSE06 moved the value at 300 K by under 2%. Twice the atoms moved Al₂O₃'s by 2%, and SiO₂'s by −1 ± 8%. VASP's force constants, with our own sum, agreed within 3% in two cells.", "at_300_k_w_per_m_k": 0.884, "its_standard_error_over_the_cells": 0.008, "by_cell_at_300_k_w_per_m_k": {"1": 0.91, "2": 0.859, "3": 0.872, "4": 0.9, "5": 0.874, "6": 0.885}, "thermal_diffusivity_at_300_k_mm2_per_s": 0.385, "by_temperature_w_per_m_k": {"100 K": 0.407, "150 K": 0.585, "200 K": 0.717, "250 K": 0.813, "300 K": 0.884, "400 K": 0.975, "500 K": 1.03, "600 K": 1.06}}, "minimum_thermal_conductivity": {"method": "Cahill and Pohl's formula, for comparison, with the speeds of sound from Voigt's averages of VASP's r²SCAN+rVV10 elastic constants. For those a learned potential proposed how the ions follow a strain.", "known_error": "For about 75 oxides and nitrides, the value at 300 K was a median 1.0 times the measured one, and 0.7 to 1.6 for eight in ten. Such cells' Young's moduli average about a fifth under the measured ones, so the speeds are probably a tenth low.", "longitudinal_and_transverse_speeds_km_per_s": [6.11, 3.29], "at_300_k_w_per_m_k": 1.1, "at_high_temperature_w_per_m_k": 1.3}, "thermodynamics": {"method": "Our harmonic sums over the same r²SCAN+rVV10 modes of our DFT code, at constant volume.", "known_error": "They weren't checked against measurements. They leave out anharmonicity, expansion, the glass transition and the configurational entropy.", "heat_capacity_j_per_g_k": {"100 K": 0.187, "150 K": 0.298, "200 K": 0.39, "250 K": 0.464, "300 K": 0.521, "400 K": 0.6, "500 K": 0.649, "600 K": 0.679}, "vibrational_entropy_at_300_k_j_per_k_and_mole_of_atoms": 16.1, "zero_point_energy_mev_per_atom": 83.7}, "vibrations": {"method": "Our sums over the same harmonic r²SCAN+rVV10 modes and Allen–Feldman diffusivities of our DFT code, with the cells pooled. A participation ratio is 1 where all atoms share a mode's energy equally.", "known_error": "They weren't checked against measurements. In four cells of various glasses, VASP's wavenumbers agreed within about 5 cm⁻¹ (root mean square). So small a cell describes the lowest band poorly, and overstates a localised mode's participation ratio.", "columns": ["per cent of the modes", "their mean diffusivity in mm²/s", "per cent of the conductivity at 300 K", "their mean participation ratio at Γ", "per cent of the infrared intensity at Γ, by the Born charges of every cell"], "by_wavenumber_per_cm": {"0 to 100": [5.6, 0.724, 15.2, 0.2, 0.6], "100 to 200": [14.7, 0.485, 26.1, 0.32, 3.9], "200 to 300": [15.2, 0.389, 20.1, 0.44, 8.3], "300 to 400": [13.8, 0.342, 14.4, 0.43, 11.0], "400 to 500": [12.3, 0.319, 10.3, 0.4, 13.4], "500 to 600": [10.6, 0.275, 6.4, 0.35, 12.7], "600 to 700": [7.9, 0.264, 3.8, 0.28, 13.3], "700 to 800": [6.6, 0.185, 1.8, 0.19, 10.9], "800 to 900": [5.8, 0.172, 1.1, 0.13, 10.1], "900 to 1000": [4.6, 0.145, 0.6, 0.1, 8.7], "1000 to 1100": [2.6, 0.16, 0.3, 0.07, 6.1], "1100 to 1200": [0.3, 0.117, 0.0, 0.03, 1.0]}}, "dielectric_response": {"method": "Perturbation theory in r²SCAN+rVV10 by our DFT code, on a shifted 2×2×2 mesh, with the ions' part from the harmonic modes at Γ. One soft mode can dominate that part in a cell, so these are medians over every cell.", "known_error": "These weren't themselves checked against measurements. In 356 oxide cells both constants were a median 2% above those of a method in VASP, whose static constant erred by about 25% against measured oxides. That one was 1.6 to 1.8 times too high for five of nine films with much La or Zr, and only 0.4 to 0.6 of the four highest measured constants, those of Nb₂O₅, SrTa₂O₆, LaLuO₃ and a bismuth borate.", "electronic_dielectric_constant": 3.17, "static_dielectric_constant": 11.1, "mean_born_charges_e": {"Al": 2.81, "Hf": 4.52, "O": -2.0, "Si": 3.24, "Y": 3.69}}, "run_times": ["r²SCAN+rVV10 relaxation, perturbation theory with a field and Allen–Feldman sums in our DFT code, 6 runs (98 to 101 atoms): 446 to 521 s each on 16 vCPUs (AMD EPYC)."]}